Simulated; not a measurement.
{"formula": "BaAgBiSe3", "space_group": "P2_1/m", "property": "band gap", "method": {"name": "HSE06, without phonons or spin–orbit coupling, but for the values that name the coupling", "program": "dft", "known_error": "In our tests on 56 compounds of Tl, Pb or Bi, HSE06 without spin–orbit coupling missed the measured gap by 0.5 eV on average, and was usually too wide."}, "notes": ["The change that spin–orbit coupling makes to the gap is from HSE06 made self-consistent with it.", "In our tests on 16 gaps under 4 eV, HSE06 with the coupling was 0.2 eV narrower than measured on average, and it can be 1 eV narrower in an ionic crystal.", "Coordinates of k are in the reciprocal axes of the conventional cell."], "values": {"band_gap_eV": 1.58, "gap_type": "indirect", "valence_top_at": "Γ", "conduction_bottom_at": "zone-boundary point k = (0.5, 0, −0.5)", "least_direct_gap_eV": 1.65, "least_direct_gap_at": "zone-boundary point k = (0.5, 0, −0.5)", "band_gap_with_spin_orbit_eV": 0.99, "least_direct_gap_with_spin_orbit_eV": 1.07}, "structure": {"cell": {"a": 8.703, "b": 4.304, "c": 9.486, "beta": 105.05}, "sites": [["Ag", "2e", 0.0828, 0.25, 0.0867], ["Ba", "2e", 0.2004, 0.25, 0.7516], ["Bi", "2e", 0.6769, 0.25, 0.6541], ["Se", "2e", 0.1002, 0.25, 0.3778], ["Se", "2e", 0.5547, 0.25, 0.3395], ["Se", "2e", 0.7536, 0.25, 0.9782]], "relaxed_in": "r²SCAN+rVV10", "starting_structure": "a calculated one from the Alexandria database"}, "ground_state": {"method": "r²SCAN+rVV10", "program": "dft", "energy_above_hull_meV_per_atom": 8, "band_gap_eV": 1.17, "band_gap_with_spin_orbit_eV": 0.63, "magnetic_order": "none"}, "run_times": {"this_property": ["HSE06 single point with band energies, 2 runs (12 atoms): 31 s (48 k-points, bands at 3 k-points) and 40 s (12 k-points, bands at 1 k-point) on 16 vCPUs.", "HSE06+SOC single point with band energies (12 atoms, 12 k-points, bands at 1 k-point): 87 s on 32 vCPUs (AMD EPYC).", "Together these used 65 vCPU-minutes."]}}